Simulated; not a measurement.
{"formula": "Rb2Mg2BiAs", "space_group": "P4mm", "property": "relaxed structure and formation energy", "method": {"name": "r²SCAN+rVV10", "program": "our DFT code"}, "notes": ["A learned potential took the relaxation's first steps, and DFT finished it. No distortion of lower symmetry was looked for, except any that an order of spins or orbitals brings, so the crystal may be unstable against one.", "The values with spin–orbit coupling rest on a further run, with no atom moved. All the others leave it out. In our tests on six compounds, our DFT code and VASP differed by 0.01 eV per atom on average in the coupling's effect on the formation energy.", "The hull is built from a list of measured and predicted phases of these elements, in the same method. Most of those were relaxed by a learned potential and then loosely by DFT, which in a few left the potential's cell as it was.", "Without spin–orbit coupling, which lowers free atoms of Tl, Pb, Bi and Po, the cohesive energy is too high.", "A label such as Rb1 counts that element's sites, in the structure's order.", "The formation energy is relative to bcc Rb, hcp Mg, rhombohedral Bi and grey As.", "Our list of phases has no other structure of this formula, so none was compared.", "Its two gaps alone don't show whether spin–orbit coupling has inverted the bands.", "Without spin–orbit coupling, the gap in r²SCAN+rVV10 of a compound of Pb, Bi or Po can be far wider than the real one, as it is in PbTe and Bi₂Te₃.", "With spin–orbit coupling a gap in r²SCAN+rVV10 is usually too narrow, unless the bands are inverted, so it needn't be nearer the real one than the gap without."], "structure": {"cell": {"a": 4.758, "c": 8.366}, "sites": [["Rb", "1a", 0, 0, 0], ["Rb", "1b", 0.5, 0.5, 0.2849], ["Mg", "2c", 0.5, 0, 0.6624], ["Bi", "1a", 0, 0, 0.4561], ["As", "1b", 0.5, 0.5, 0.8328]], "relaxed_in": "r²SCAN+rVV10", "before_relaxation": {"source": "a calculated one from the Open Quantum Materials Database", "space_group": "P4mm", "cell": {"a": 4.801, "c": 8.569}, "sites": [["Rb", "1a", 0, 0, 0], ["Rb", "1b", 0.5, 0.5, 0.2999], ["Mg", "2c", 0.5, 0, 0.6669], ["Bi", "1a", 0, 0, 0.4626], ["As", "1b", 0.5, 0.5, 0.8344]]}}, "values": {"formation_energy_eV_per_atom": -0.702, "energy_above_hull_meV_per_atom": 25, "cohesive_energy_eV_per_atom": 2.52, "band_gap_eV": 1.02, "gap_is_direct": false, "least_direct_gap_eV": 1.08, "density_g_per_cm3": 4.41, "volume_Å3_per_atom": 31.57, "magnetic_order": "none", "formation_energy_with_spin_orbit_eV_per_atom": -0.691, "band_gap_with_spin_orbit_eV": 0.6, "least_direct_gap_with_spin_orbit_eV": 0.67, "dimensions_of_bonding": 3, "is_polar": true, "nearest_neighbours_Å": {"Mg–As": 2.77, "Mg–Bi": 2.94, "Rb–As": 3.64, "Rb–Bi": 3.66}, "neighbours": {"Rb1": "4 As at 3.64 Å, 4 Mg at 3.69 Å, 1 Bi at 3.82 Å and 4 Rb at 4.12 Å [1 more Bi at 4.55 Å]", "Rb2": "4 Bi at 3.66 Å, 1 As at 3.78 Å, 4 Mg at 3.95 Å and 4 Rb at 4.12 Å", "Mg": "2 As at 2.77 Å, 2 Bi at 2.94 Å, 4 Mg at 3.36 Å and 4 Rb (2 at 3.69 and 2 at 3.95 Å)", "Bi": "4 Mg at 2.94 Å and 5 Rb (4 at 3.66 and 1 at 3.82 Å) [1 more Rb at 4.55 Å]", "As": "4 Mg at 2.77 Å and 5 Rb (4 at 3.64 and 1 at 3.78 Å)"}, "lowest_mixture_of_other_formulas": [{"formula": "RbMgAs", "space_group": "P4/nmm", "share_of_atoms": 0.5, "formation_energy_eV_per_atom": -0.837, "structure_is_by_analogy": true}, {"formula": "RbMgBi", "space_group": "P4/nmm", "share_of_atoms": 0.5, "formation_energy_eV_per_atom": -0.618, "structure_is_by_analogy": true}], "energy_above_that_mixture_meV_per_atom": 25}, "notes_on_the_results": {"notes": ["No moments survive from a start with parallel spins.", "The band gap is indirect, from Z to Γ. The least direct gap lies at Γ."], "on_the_method": {"known_error": "On compounds with a large volume per atom in our tests, it missed measured formation enthalpies by 0.06 eV per atom and volumes by 1.7% on average. Its competing phases and elements may have used any of our builds. Put on one zero, their energies agreed within 0.13 meV per atom in nine of ten, but about one magnetic run in fifty ended in another state."}}, "run_times": {"relaxation_and_ground_state": ["The learned potential PET-MAD, first guess at the structure, which DFT may not use (6 atoms): 15 s on 4 vCPUs (AMD EPYC).", "Our DFT code, r²SCAN+rVV10 single point, 3 runs (6 atoms): from 10 s (36 k-points) to 15 s (192 k-points) on 4 vCPUs (Intel Xeon), summing to 38 s.", "Our DFT code, r²SCAN+rVV10 relaxation (6 atoms, 100 k-points, 5 steps): 15 s on 4 vCPUs (Intel Xeon).", "Our DFT code, r²SCAN+rVV10 single point with band energies, 2 runs (6 atoms, 75 k-points): 9 s (bands at 12 k-points) and 16 s (bands at 59 k-points) on 4 vCPUs (Intel Xeon).", "Our DFT code, r²SCAN+rVV10+SOC single point with band energies (6 atoms, 36 k-points, bands at 11 k-points): 22 s on 4 vCPUs (Intel Xeon).", "Our DFT code, r²SCAN+rVV10+SOC single point with band energies (6 atoms, 36 k-points, with a search for the band edges over many further k-points): 9 s on 16 vCPUs (Intel Xeon).", "Together these used 10 vCPU-minutes."]}}